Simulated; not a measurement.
{"formula": "Cs2TiNb6O18", "space_group": "P-3m1", "property": "refractive index and optical absorption", "method": {"name": "r²SCAN by independent particles, moved to HSE06's gap, without excitons, local fields, phonons or spin–orbit coupling", "program": "dft", "known_error": "In our tests on 54 crystals with direct gaps over 1.2 eV, it missed the refractive index measured below the gap by 3% on average, while Abbe numbers were about a quarter too high, and absorption near the edge was often only half the measured."}, "notes": ["The onsets share the error of HSE06's gap. In our tests on 35 oxides of early transition metals to which it gave over 4 eV, HSE06's gap was always wider than the measured one, mostly an edge of absorption, by 1.0 eV on average.", "Coordinates of k are in the reciprocal axes of the conventional cell.", "The remaining notes are on the crystal's structure and ground state.", "In a wide-gap oxide of Ti, V, Nb, Ta, Mo or W, the gap in r²SCAN is typically 0 to 15% below the measured edge of absorption, by our tests."], "structure": {"cell": {"a": 7.583, "c": 8.168}, "sites": [["Cs", "2d", "1/3", "2/3", 0.1358], ["Ti", "1a", 0, 0, 0], ["Nb", "6i", 0.1684, 0.8316, 0.6496], ["O", "6i", 0.1211, 0.8789, 0.8623], ["O", "6i", 0.1429, 0.8571, 0.3984], ["O", "6i", 0.4485, 0.5515, 0.6631]], "relaxed_in": "r²SCAN", "starting_structure": "a guess, made by putting other elements into another crystal's structure, and relaxing or resizing it with learned potentials"}, "values": {"refractive_index_at_long_wavelengths": 2.12, "electronic_permittivity": 4.49, "refractive_index_at_589_nm": 2.19, "refractive_index_at_589_nm_by_polarisation": {"across c": 2.2, "along c": 2.18}, "birefringence_at_long_wavelengths": 0.004, "birefringence_at_589_nm": 0.014, "abbe_number": 21, "onset_of_direct_absorption_at_1_per_μm_eV": 4.37, "onset_above_band_gap_eV": 0.29, "onset_of_direct_absorption_at_10_per_μm_eV": 4.73, "direct_absorption_at_589_nm_per_μm": 0, "efficiency_of_an_ideal_solar_cell_0.5_μm_thick_by_direct_absorption_percent": 0.0}, "ground_state": {"method": "r²SCAN", "program": "dft", "energy_above_hull_meV_per_atom": 0, "magnetic_order": "none"}, "notes_on_the_results": {"notes": ["Every transition is moved up by 1.06 eV, which makes the least direct gap 4.16 eV, as in HSE06. The band gap in HSE06 is 4.08 eV, and without phonons nothing is absorbed between the two.", "The transition across r²SCAN's least direct gap, at a point near k = (0.26, 0.26, 0), is weak: its Kane energy 2|p|²/m is 0.05 eV, as a mean over polarisations (0.07 across c and 0.01 along c). The first transition at that point whose mean Kane energy is 1 eV or more lies 0.92 eV higher.", "The polarisations' onsets lie close together: their spread, from where one reaches 1 per μm to where all do, is 0.05 eV.", "Up to 11 eV, the mean ε₂, smoothed by 0.1 eV, has peaks of 7.2 at 5.2 eV and 4.3 at 10.2 eV."]}, "run_times": {"this_property": ["HSE06 single point with band energies (27 atoms, 18 k-points, bands at 4 k-points): 40 s on 16 vCPUs (Intel Xeon).", "r²SCAN single point with independent-particle optics (27 atoms, 4×4×4 k-mesh, 228 bands, k·p interpolation between the k-points): 4.6 min on 4 vCPUs (Intel Xeon).", "r²SCAN single point with independent-particle optics (27 atoms, 4×4×4 k-mesh, 1 k-point for the optics, 79 empty bands): 89 s on 4 vCPUs (Intel Xeon).", "Together these used 35 vCPU-minutes."]}}